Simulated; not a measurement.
{"formula": "BaMnGaF7", "space_group": "C2/c", "property": "dielectric response", "method": {"name": "r²SCAN+U (U = 1.7 eV on Mn) finite displacements for the vibrations and the Born charges, by forces and Berry phases, and HSE06 perturbation theory for the electronic permittivity, at 0 K, in its magnetic order", "program": "dft", "known_error": "In our tests of this method on magnetic insulators in which HSE06 gave a value, most of them with a U, the electronic permittivity was typically 5% from the measured one (12 crystals, whose mean errors reached 10%), and the static one typically 7% (15, many measured at room temperature, whose mean errors reached 21%)."}, "notes": ["Perturbation theory here doesn't take r²SCAN with spin, so the electronic permittivity is HSE06's, on the same structure.", "The indices and the reflectance, at normal incidence, hold well below the gap and above the vibrations, and the polarisability is by Clausius and Mossotti's relation. A single permittivity is a mean over directions, and the single index and the reflectance follow from the mean electronic permittivity. The principal indices are listed lowest first, and the birefringence is their spread.", "Tensors have x along a and y in the plane of a and b, and a Born tensor is that of the atom at its site's listed position, with a row for each direction of the field. An element's sites are numbered in the structure's order.", "The listed frequencies are harmonic, at Γ and transverse, with each degenerate set given once. Stability away from Γ wasn't calculated.", "The remaining notes are on the crystal's structure and ground state.", "In our tests on five chlorides and bromides, the gap in r²SCAN with a U was up to 1.5 eV too narrow. We have tested no fluoride, whose gap may be several eV too narrow.", "r²SCAN+U can choose the wrong magnetic order, or give one to a crystal that really has none."], "values": {"static_permittivity": 12.5, "electronic_permittivity": 2.31, "ionic_permittivity": 10.2, "refractive_index": 1.52, "principal_refractive_indices": [1.515, 1.518, 1.522], "birefringence": 0.007, "reflectance_below_the_gap": 0.042, "electronic_polarisability_Å3_per_formula_unit": 9.65, "static_permittivity_tensor": [[10.7, 0, 1.8], [0, 10.4, 0], [1.8, 0, 16.6]], "electronic_permittivity_tensor": [[2.3, 0, 0], [0, 2.31, 0], [0, 0, 2.32]], "born_charges_e": [{"site": "Ba", "mean": 2.68, "tensor": [[2.78, -0.02, -0.01], [-0.04, 2.66, 0.01], [0.01, 0.05, 2.59]]}, {"site": "Mn1", "mean": 2.39, "tensor": [[2.32, -0.03, -0.01], [0.07, 2.42, 0.11], [-0.06, 0.17, 2.43]]}, {"site": "Mn2", "mean": 2.43, "tensor": [[2.18, 0, -0.04], [0, 2.51, 0], [-0.03, 0, 2.59]]}, {"site": "Ga", "mean": 2.99, "tensor": [[2.91, 0.01, 0.03], [0.05, 2.99, 0.02], [0.02, -0.02, 3.05]]}, {"site": "F1", "mean": -1.13, "tensor": [[-1.39, 0.08, -0.08], [0.05, -1.05, 0.19], [-0.08, 0.2, -0.94]]}, {"site": "F2", "mean": -1.19, "tensor": [[-1.04, -0.26, 0.03], [-0.26, -1.04, 0.05], [0.01, 0.05, -1.48]]}, {"site": "F3", "mean": -1.14, "tensor": [[-0.96, -0.34, 0.07], [-0.34, -1.21, 0.21], [0.06, 0.18, -1.25]]}, {"site": "F4", "mean": -1.12, "tensor": [[-0.99, -0.16, -0.08], [-0.14, -1.27, -0.26], [-0.07, -0.26, -1.1]]}, {"site": "F5", "mean": -1.18, "tensor": [[-1.19, -0.1, 0.11], [-0.15, -1.22, 0.22], [0.13, 0.2, -1.14]]}, {"site": "F6", "mean": -1.18, "tensor": [[-1.11, 0.1, 0.05], [0.07, -1.08, -0.01], [0.04, -0.01, -1.35]]}, {"site": "F7", "mean": -1.14, "tensor": [[-1.27, 0.14, -0.1], [0.11, -1.25, -0.02], [-0.08, -0.02, -0.89]]}], "infrared_active_frequencies_cm-1": [34, 45, 65, 71, 75, 81, 90, 94, 106, 106, 116, 117, 124, 131, 137, 138, 149, 155, 157, 168, 171, 175, 178, 185, 200, 208, 219, 221, 225, 230, 241, 242, 261, 270, 278, 280, 286, 296, 302, 311, 318, 318, 339, 345, 353, 356, 373, 385, 400, 401, 419, 425, 469, 472, 497, 511, 516, 543, 546, 547], "permittivity_that_each_adds": [2.44, 0.21, 0.74, 0.11, 0.35, 0.13, 0.64, 0.41, 0.68, 0.1, 0.05, 0.02, 0.84, 0.12, 0.46, 0.01, 0.01, 0.13, 0.28, 0.01, 0.05, 0.28, 0.05, 0.05, 0.04, 0.01, 0.24, 0.0, 0.27, 0.0, 0.02, 0.02, 0.05, 0.2, 0.08, 0.11, 0.04, 0.12, 0.01, 0.07, 0.0, 0.16, 0.06, 0.0, 0.01, 0.08, 0.05, 0.0, 0.09, 0.0, 0.01, 0.01, 0.03, 0.08, 0.08, 0.01, 0.09, 0.0, 0.0, 0.01], "other_optical_frequencies_cm-1": [53, 54, 60, 61, 73, 78, 83, 93, 97, 100, 107, 116, 123, 133, 135, 143, 149, 161, 164, 171, 172, 172, 190, 207, 209, 219, 219, 222, 229, 269, 270, 277, 278, 288, 298, 306, 310, 317, 321, 321, 325, 339, 349, 363, 365, 379, 407, 414, 427, 469, 472, 512, 512, 533, 541, 545, 549], "highest_polar_longitudinal_frequency_cm-1": 567}, "structure": {"cell": {"a": 13.787, "b": 5.285, "c": 14.646, "beta": 91.2}, "sites": [["Ba", "8f", 0.1901, 0.4554, 0.1212], ["Mn", "4a", 0, 0, 0], ["Mn", "4e", 0, 0.9547, 0.25], ["Ga", "8f", 0.1192, 0.4955, 0.8744], ["F", "8f", 0.0059, 0.3892, 0.6586], ["F", "8f", 0.0572, 0.0847, 0.1286], ["F", "8f", 0.0815, 0.3312, 0.4807], ["F", "8f", 0.1201, 0.2209, 0.2976], ["F", "8f", 0.1291, 0.1989, 0.9527], ["F", "8f", 0.1643, 0.2855, 0.7777], ["F", "8f", 0.2483, 0.443, 0.4114]], "relaxed_in": "r²SCAN+U (U = 1.7 eV on Mn)", "starting_structure": "a measured one from the Crystallography Open Database"}, "ground_state": {"method": "r²SCAN+U", "program": "dft", "energy_above_hull_meV_per_atom": 0, "magnetic_order": "ferrimagnetic"}, "notes_on_the_results": {"notes": ["Of the 10.2 that the ions add to the mean permittivity, 2.44 comes from the vibration at 34 cm⁻¹ (kinetic energy 50% F, 22% Ba, 16% Ga and 11% Mn) and 0.84 from that at 124 cm⁻¹ (49% Ba and 42% F). The polar vibrations' mean frequency, weighted by what each adds and taken over inverse squares, is 61 cm⁻¹.", "The lowest optical vibration's kinetic energy is 50% F, 22% Ba, 16% Ga and 11% Mn, and the highest one's 91% F.", "The structure's symmetry forbids piezoelectricity.", "For comparison, the crystal was relaxed again and calculated wholly in PBEsol, with a U of 3.9 eV on Mn. Its volume there is 0.4% smaller. Its gap on the k-mesh is then 3.92 eV. That gives a mean electronic permittivity of 2.53 and a static one of 15.0, with the lowest vibration at 31 cm⁻¹. That relaxation, and any run in PBEsol with phonons or Berry phases, count in this record's times, but not in its values.", "The remaining notes are on the crystal's structure and ground state.", "Its opposed Mn moments are equal, as in an antiferromagnet, and it counts as ferrimagnetic only because no symmetry relates their sites."]}, "run_times": {"this_property": ["r²SCAN+U finite-difference Γ-point phonons with their ground state (40 atoms, 24 k-points, spin-polarised): 42 s on one H100 GPU.", "r²SCAN+U single point with Berry-phase polarisation, 43 runs (40 atoms, 50 k-points, spin-polarised): 68 s to 7.1 min each on 4 vCPUs, summing to 3.0 h.", "r²SCAN+U single point with Berry-phase polarisation, 12 runs (40 atoms, 50 k-points, spin-polarised): 39 s to 2.3 min each on 16 vCPUs, summing to 13 min.", "r²SCAN+U single point with Berry-phase polarisation, 6 runs (40 atoms, 50 k-points, spin-polarised): 5 s each on one H100 GPU, summing to 29 s.", "HSE06 single point (40 atoms, 9 k-points, spin-polarised): 87 s on 16 vCPUs (AMD EPYC).", "HSE06 DFPT permittivity and Born charges with their ground state (40 atoms, 9 k-points, further k-points of its own for the field's response, spin-polarised): 7.2 min on 32 vCPUs (AMD EPYC).", "PBEsol+U single point, 2 runs (40 atoms, spin-polarised): 18 s (24 k-points) and 32 s (80 k-points) on 16 vCPUs (AMD EPYC).", "PBEsol+U relaxation (40 atoms, 24 k-points, spin-polarised, 5 steps): 15 s on 16 vCPUs (AMD EPYC).", "PBEsol+U single point with band energies, 2 runs (40 atoms, 80 k-points, spin-polarised): 53 s (bands at 27 k-points) and 60 s (bands at 54 k-points) on 16 vCPUs (AMD EPYC).", "PBEsol+U DFPT Γ-point phonons, permittivity and Born charges with their ground state (40 atoms, 24 k-points, further k-points of its own for the field's response, spin-polarised): 5.8 min on 16 vCPUs (AMD EPYC).", "Together these used 22 vCPU-hours and 72 s of an H100."]}}